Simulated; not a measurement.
{"formula": "YbIn3", "space_group": "Pm-3m", "property": "relaxed structure and ground state", "method": {"name": "r²SCAN+D3", "program": "dft", "in_general": "The crystal is relaxed with density functional theory in a plane-wave PAW code, using r²SCAN+D3, with spin. That is r²SCAN, a meta-GGA functional, with the D3(BJ) correction for dispersion forces. DFT starts from a learned potential's guess (PET-MAD or PET-OMat) where that lies near the starting structure, and from the starting structure too where the guess goes far. A few collinear magnetic orders are tried wherever a moment survives, and the relaxation keeps the starting symmetry unless such an order lowers it. All this is at 0 K, for perfectly ordered crystals, without zero-point energy, spin–orbit coupling or a Hubbard U. D3 adds an attraction between pairs of atoms, whose strength goes by their elements and their numbers of neighbours. It is used with Becke–Johnson damping and without its three-body term. D4 has one, but its pair terms differ too, since they depend on charges and have other fitted numbers. In the binding between layers, chains or molecules, that difference outweighed the triples in about half of 38 crystals that we compared. For some elements the pairs' strength can change abruptly with the number of neighbours, which put steps of up to 75 meV per atom in the energies of their measured crystals as we scaled the cells. Such steps turned up with Cr, Mn, Fe, Co, Ni, Ge, Mo, Tc, Ru, Pd, In, Sn, W, Re, Tl and Pb, though seldom with some of them.", "caveats": ["r²SCAN binds trivalent Yb too weakly, by about 0.6 eV for each Yb atom beyond its usual error, and divalent YbCl₂ by 0.4, in our tests against measurement. It also puts Yb's filled 4f levels too high, which narrows the gap of a compound of divalent Yb or closes it."]}, "notes": ["r²SCAN binds trivalent Yb too weakly, by about 0.6 eV for each Yb atom beyond its usual error, and divalent YbCl₂ by 0.4, in our tests against measurement. It also puts Yb's filled 4f levels too high, which narrows the gap of a compound of divalent Yb or closes it.", "The dispersion term of r²SCAN+D3 can change abruptly with an atom's number of neighbours. As we scaled measured crystals' cells, this put steps of up to 5 meV per atom in the energies of some with In. We didn't check this crystal or its elements' references for such a step. One could make its cell and energy wrong."], "structure": {"cell": {"a": 4.569}, "sites": [["Yb", "1a", 0, 0, 0], ["In", "3c", 0, 0.5, 0.5]], "relaxed_in": "r²SCAN+D3", "starting_structure": "a measured one from the Crystallography Open Database", "before_relaxation": {"space_group": "Pm-3m", "cell": {"a": 4.611}, "sites": [["Yb", "1a", 0, 0, 0], ["In", "3c", 0, 0.5, 0.5]]}}, "values": {"volume_Å3_per_atom": 23.84, "density_g_per_cm3": 9.01, "formation_energy_eV_per_atom": -0.511, "band_gap_eV": 0.0, "magnetic_order": "none"}, "measured": ["Measured at an unlisted temperature: a = 4.611 Å (Buschow et al., Journal of Chemical Physics 50, 137, 1969; COD 1537967). The relaxed volume is 2.7% smaller."], "notes_on_the_results": {"notes": ["Relaxed YbIn₃: space group Pm-3m, 4 atoms in the primitive cell, 23.84 Å³ per atom, 9.01 g/cm³", "Neighbours: Yb has 12 In at 3.23 Å [cuboctahedron]. In has 4 Yb at 3.23 Å and 8 In at 3.23 Å [cuboctahedron].", "Formation energy: −0.511 eV per atom, from fcc Yb (space group Fm-3m) and fcc In (space group Fm-3m, not its usual form).", "Magnetism: no moments. No lower state came from starting with parallel or opposed spins.", "Band gap (r²SCAN+D3): none, so it is a metal. The density of states at the Fermi level, averaged over about 0.1 eV, is 0.39 per eV per atom."]}, "run_times": {"this_calculation": ["r²SCAN+D3 single point, 8 runs: from 3 s (4 atoms, 500 k-points, light settings) to 40 s (8 atoms, 250 k-points, spin-polarised, light settings) on 4 vCPUs, summing to 1.9 min.", "r²SCAN+D3 relaxation (4 atoms, 500 k-points, 5 steps): 12 s on 4 vCPUs (AMD EPYC).", "r²SCAN+D3 relaxation (4 atoms, 2,916 k-points, 4 steps): 8 s on 16 vCPUs (AMD EPYC).", "r²SCAN+D3 single point with band energies (4 atoms, 500 k-points, bands at 91 k-points): 6 s on 4 vCPUs (AMD EPYC).", "s-dftd3, D3 dispersion energies at several volumes (4 atoms): 1 s on 4 vCPUs (Intel Xeon).", "Together these used 11 vCPU-minutes."]}}